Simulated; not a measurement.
{"formula": "K3BAs2", "space_group": "C2/c", "property": "Seebeck coefficient against doping and temperature", "of": {"carriers": "electrons"}, "method": {"name": "Boltzmann equation at a constant relaxation time, on HSE06's bands with spin–orbit coupling, as our own script fitted them to its levels and r²SCAN's", "program": "The DFT code and BoltzTraP2 26.3.1", "known_error": "In our only tests with gaps over 1 eV in r²SCAN, on three oxides and TiCoSb, whose gaps reach 2.2 eV, it fell short of all 14 measured coefficients, typically by a third. Our checks add no k-points between the lines that a note describes, so a value can occasionally be off by several times what they show, above all where many bands cross near an edge, as in a supercell."}, "notes": ["Each mass is that of one parabolic band with as many electrons and the same conductivity or Seebeck coefficient.", "The values without an axis are for grains of all orientations side by side. In so low a symmetry the axes are the conductivity's principal ones, which are found anew at each doping and temperature.", "While one sign of carrier conducts, the coefficient depends on how the relaxation time changes with energy, and not on its length. The second set of values has scattering in proportion to the density of states, which in doped crystals missed measurements by more, nearly always falling short, and sometimes had the wrong sign.", "The highest power factor is sought among the dopings of 10¹⁷ to 10²¹ per cm³ that give the coefficient the carriers' own sign, and leave the Fermi level within 0.5 eV of the gap.", "Doping only moves the Fermi level in the static crystal's bands, which is crude at 10²¹ per cm³. Phonon drag and polarons are left out, and whether the crystal can be so doped or so heated isn't calculated.", "The remaining notes are on the crystal's structure and ground state.", "The gap in r²SCAN+rVV10 is typically 20 to 30% too narrow, by our tests."], "values": {"net_doping_per_cm3": [1e+18, 1e+19, 1e+20, 1e+21], "seebeck_coefficient_microvolt_per_K": {"300 K": [-498, -310, -163, -51], "600 K": [-634, -437, -250, -89], "900 K": [-690, -492, -297, -114]}, "seebeck_coefficient_with_scattering_by_density_of_states_microvolt_per_K": {"300 K": [-388, -198, -71, -32], "600 K": [-522, -327, -157, -57], "900 K": [-602, -404, -219, -78]}, "seebeck_coefficient_by_axis_microvolt_per_K": {"best conducting": {"300 K": [-521, -333, -179, -56], "600 K": [-653, -456, -265, -95], "900 K": [-702, -504, -308, -120]}, "second": {"300 K": [-486, -297, -151, -47], "600 K": [-619, -422, -237, -82], "900 K": [-677, -479, -285, -105]}, "third": {"300 K": [-469, -280, -137, -37], "600 K": [-600, -404, -220, -77], "900 K": [-664, -466, -274, -107]}}, "conductivity_over_relaxation_time_1e18_per_ohm_m_s": {"300 K": [0.044, 0.43, 4.2, 37], "600 K": [0.041, 0.41, 4.0, 35], "900 K": [0.037, 0.37, 3.7, 33]}, "conductivity_over_relaxation_time_by_axis_1e18_per_ohm_m_s": {"best conducting": {"300 K": [0.058, 0.59, 6.4, 69], "600 K": [0.065, 0.65, 6.6, 66], "900 K": [0.064, 0.64, 6.4, 61]}, "second": {"300 K": [0.048, 0.47, 4.2, 32], "600 K": [0.039, 0.39, 3.7, 30], "900 K": [0.034, 0.34, 3.3, 27]}, "third": {"300 K": [0.025, 0.24, 2.0, 11], "600 K": [0.018, 0.18, 1.6, 11], "900 K": [0.014, 0.14, 1.3, 10]}}, "undoped_seebeck_coefficient_microvolt_per_K": {"900 K": -577}, "undoped_seebeck_coefficient_with_scattering_by_density_of_states_microvolt_per_K": {"900 K": -580}, "undoped_seebeck_coefficient_by_axis_microvolt_per_K": {"best conducting": {"900 K": -746}, "second": {"900 K": -588}, "third": {"900 K": null}}, "undoped_conductivity_over_relaxation_time_1e18_per_ohm_m_s": {"900 K": 2.1e-05}, "undoped_conductivity_over_relaxation_time_by_axis_1e18_per_ohm_m_s": {"best conducting": {"900 K": 3.3e-05}, "second": {"900 K": 1.9e-05}, "third": {"900 K": 1.1e-05}}, "undoped_carriers_of_each_sign_per_cm3": {"900 K": 400000000000000.0}, "fermi_level_above_the_conduction_band_bottom_eV": {"300 K": [-0.07, -0.01, 0.07, 0.24], "600 K": [-0.22, -0.1, 0.03, 0.23], "900 K": [-0.4, -0.22, -0.03, 0.21]}, "conductivity_mass_in_electron_masses": {"300 K": [0.65, 0.65, 0.67, 0.76], "600 K": [0.69, 0.7, 0.71, 0.8], "900 K": [0.75, 0.75, 0.76, 0.86]}, "seebeck_mass_in_electron_masses": {"300 K": [1.0, 1.1, 1.5, 1.7], "600 K": [1.5, 1.5, 1.6, 1.6], "900 K": [1.5, 1.5, 1.5, 1.4]}, "highest_power_factor_over_relaxation_time_1e10_W_per_m_K2_s": {"300 K": 13, "600 K": 34, "900 K": 49}, "doping_at_that_power_factor_per_cm3": {"300 K": 3e+20, "600 K": 4e+20, "900 K": 5e+20}, "seebeck_coefficient_at_that_power_factor_microvolt_per_K": {"300 K": -108, "600 K": -144, "900 K": -168}, "gap_of_these_bands_eV": 2.04}, "structure": {"cell": {"a": 9.483, "b": 8.987, "c": 9.194, "beta": 111.88}, "sites": [["K", "4e", 0, 0.1475, 0.25], ["K", "8f", 0.2025, 0.4467, 0.982], ["B", "4e", 0, 0.7838, 0.25], ["As", "8f", 0.1324, 0.2214, 0.6424]], "relaxed_in": "r²SCAN+rVV10", "starting_structure": "a calculated one from the Materials Project"}, "ground_state": {"method": "r²SCAN+rVV10", "program": "dft", "energy_above_hull_meV_per_atom": 0, "magnetic_order": "none"}, "notes_on_the_results": {"notes": ["The bands are r²SCAN's, corrected by a fit to HSE06's own levels at 36 k-points. Near the edges the fit misses a point that is left out of it by about 5 meV, on average.", "The bands have a gap of 2.04 eV, against a gap of 1.81 eV in r²SCAN with spin–orbit coupling.", "Within 0.3 eV of their bottom, the conduction bands have minima at Γ (one valley) and at a point near k = (0.58, 0.02, −0.46) (2 valleys, 0.07 eV higher). Here k is in the reciprocal axes of the conventional cell. Valleys with a barrier of under 15 meV between them count as one. Where two bands cross, the interpolation can make the crossing look like a valley.", "The sums count the calculated bands' states within 1.2 eV of the band edges, with BoltzTraP2's limit on the Fermi function's argument (fd._FD_XMAX) set to 60. For the second set, our script finds the mean squared velocity at each energy in bins of 0.005 meV, on up to eight randomly shifted k-meshes.", "BoltzTraP2 interpolated the bands from 716 k-points that symmetry leaves distinct, and misses further points near the edges by about 1 meV. The crystal's lattice planes lie up to 8.5 Å apart, so each k-point near a band edge was put on a line of 16 across the zone, at right angles to those planes. As a check, the sums were repeated with lines of half as many, and with a Fourier series that is smoother from one line to the next, each time with other random shifts. That changes the given tables of Seebeck coefficients and conductivities by 2% or less, with a coefficient's size taken as at least 86 μV/K and at most 500. Any that it changes by over 5%, or doesn't give, is null, as is an axis's coefficient wherever its conductivity is. So is any mass or power factor that rests on one, or itself changes by over 10%, or whose best doping isn't settled.", "The undoped values hang on the gap, and the coefficient above all on the assumption that electrons and holes have the same relaxation time. At 900 K they hold only for a perfect crystal, since a real one's defects can outnumber so few carriers. At 300 and 600 K so few carriers cross the gap that they aren't given."]}, "run_times": {"this_property": ["r²SCAN single point, 2 runs (12 atoms): 8 s (32 k-points) and 21 s (128 k-points) on 4 vCPUs (AMD EPYC).", "r²SCAN single point with band energies (12 atoms, 32 k-points, bands at 72 k-points): 10 s on 16 vCPUs (AMD EPYC).", "r²SCAN single point with band energies, 2 runs (12 atoms, 32 k-points): 11 s (bands at 15 k-points) and 15 s (bands at 21 k-points) on 4 vCPUs (AMD EPYC).", "r²SCAN+SOC single point with band energies, 8 runs (12 atoms, 32 k-points): from 6 s (bands at 12 k-points) to 66 s (bands at 100 k-points) on 16 vCPUs, summing to 4.0 min.", "Gaussian-process model of a hybrid's correction to the bands, 3 runs: 1 to 2 s each on 4 vCPUs (AMD EPYC), summing to 4 s.", "HSE06+SOC single point with band energies, 2 runs (12 atoms, 12 k-points, light settings): 56 s (bands at 12 k-points) and 71 s (bands at 18 k-points) on 16 vCPUs (AMD EPYC).", "r²SCAN+SOC single point with band energies, 5 runs (12 atoms, 32 k-points): from 71 s (bands at 103 k-points) to 2.2 min (bands at 104 k-points) on 16 vCPUs (Intel Xeon), summing to 8.3 min.", "BoltzTraP2, band interpolation and Boltzmann transport, 3 runs (12 atoms, 8 bands): from 9 s to 9 s (both of those: 716 irreducible k-points) on 4 vCPUs (Intel Xeon), summing to 27 s.", "BoltzTraP2, band interpolation and search for valleys (12 atoms, 8 bands, 204 irreducible k-points): 2 s on 4 vCPUs (Intel Xeon).", "Together these used 4.0 vCPU-hours."]}}